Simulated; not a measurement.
{"formula": "Rb2AcF6", "space_group": "Immm", "property": "relaxed structure and formation energy", "method": {"name": "r²SCAN", "program": "our DFT code", "known_error": "On oxides and halides in our tests, it missed measured formation enthalpies by 0.07 eV per atom and volumes by 1% on average."}, "notes": ["A learned potential took the relaxation's first steps, and DFT finished it. No distortion of lower symmetry was looked for, except any that an order of spins or orbitals brings, so the crystal may be unstable against one.", "The values with spin–orbit coupling rest on a further run, with no atom moved and the spins started along c. All the others leave it out. In our tests on six compounds, our DFT code and VASP differed by 0.01 eV per atom on average in the coupling's effect on the formation energy.", "The hull is built from a list of measured and predicted phases of these elements, in the same method. Most of those were relaxed by a learned potential and then loosely by DFT, which in a few left the potential's cell as it was.", "A label such as F1 counts that element's sites, in the structure's order.", "The formation energy is relative to bcc Rb, fcc Ac and F₂ molecules.", "Actinium has no stable isotope, so this crystal is radioactive.", "Its two gaps alone don't show whether spin–orbit coupling has inverted the bands.", "r²SCAN can give a metal moments that are too large, or that the real one lacks, and can choose the wrong order."], "caution": "Some of these results are doubtful; see the notes after them.", "structure": {"cell": {"a": 4.38, "b": 6.413, "c": 13.215}, "sites": [["Rb", "4i", 0, 0, 0.3349], ["Ac", "2a", 0, 0, 0], ["F", "4h", 0, 0.2941, 0.5], ["F", "8l", 0, 0.2225, 0.1463]], "relaxed_in": "r²SCAN", "before_relaxation": {"source": "a calculated one from the Alexandria database", "space_group": "Immm", "cell": {"a": 4.43, "b": 6.564, "c": 13.359}, "sites": [["Rb", "4i", 0, 0, 0.3326], ["Ac", "2a", 0, 0, 0], ["F", "4h", 0, 0.2988, 0.5], ["F", "8l", 0, 0.2256, 0.144]]}}, "values": {"formation_energy_eV_per_atom": -3.269, "energy_above_hull_meV_per_atom": 101, "cohesive_energy_eV_per_atom": 4.41, "band_gap_eV": 0.0, "states_at_fermi_level_per_eV_per_atom": 0.92, "unenhanced_sommerfeld_coefficient_mJ_per_K2_per_mol_of_atoms": 2.17, "density_g_per_cm3": 4.58, "volume_Å3_per_atom": 20.62, "magnetic_order": "ferromagnetic", "kind_of_order_is_decided_in_this_method": false, "net_moment_μB_per_formula_unit": 1.0, "formation_energy_with_spin_orbit_eV_per_atom": -3.284, "band_gap_with_spin_orbit_eV": 0.08, "dimensions_of_bonding": 3, "is_polar": false, "nearest_neighbours_Å": {"Ac–F": 2.4, "Rb–F": 2.83}, "neighbours": {"Rb": "8 F (4 at 2.83, 2 at 2.87 and 2 at 2.88 Å) [distorted RbF₈ cube]", "Ac": "8 F (4 at 2.40 and 4 at 2.56 Å) [AcF₈ cube]", "F1": "2 Ac at 2.56 Å (118° apart) and 2 Rb at 2.88 Å", "F2": "1 Ac at 2.40 Å and 3 Rb (2 at 2.83 and 1 at 2.87 Å)"}, "lowest_mixture_of_other_formulas": [{"formula": "RbAcF4", "space_group": "Pnma", "share_of_atoms": 0.667, "formation_energy_eV_per_atom": -4.036, "structure_is_by_analogy": true}, {"formula": "RbF2", "space_group": "I4/mmm", "share_of_atoms": 0.333, "formation_energy_eV_per_atom": -2.038, "structure_is_from": "Alexandria"}], "energy_above_that_mixture_meV_per_atom": 101}, "notes_on_the_results": {"notes": ["The states at the Fermi level are averaged over about 0.1 eV. Its bands overlap so little that this average may be what gives it most of them, so they and the Sommerfeld coefficient are only rough.", "Through its 8 F, Ac shares edges with 2 Ac. That count leaves out Rb.", "Another structure of this formula, one built by analogy with a form of Rb₂TbF₆, in space group C2/c, lies 40 meV per atom below the crystal. That structure has a formation energy of −3.308 eV per atom and 19.3 Å³ per atom, and is listed with 18 atoms in its primitive cell. On its own mesh of k-points, that structure's gap is 1.2 eV in r²SCAN (a full calculation may find another magnetic order, and a gap that differs by about 1 eV).", "The magnetic order is undecided, since the lowest states are too close to rank with confidence.", "Any gap is under 0.05 eV, as the valence and conduction bands touch or nearly do. The crystal's carriers and moments are those of holes in its anions' p bands. A functional without exact exchange spreads such holes too far, and so can a hybrid on the same symmetric structure. A real crystal would probably trap them, on single anions or in bonds between two, and not be a magnetic metal."]}, "run_times": {"relaxation_and_ground_state": ["The learned potential PET-MAD, first guess at the structure, which DFT may not use (9 atoms): 8 s on 4 vCPUs (AMD EPYC).", "Our DFT code, r²SCAN single point, 12 runs: from 21 s (9 atoms, 120 k-points, light settings) to 2.2 min (9 atoms, 120 k-points, spin-polarised, light settings) on 4 vCPUs (Intel Xeon), summing to 12 min.", "Our DFT code, r²SCAN single point, 11 runs (spin-polarised): from 12 s (18 atoms, 64 k-points, light settings) to 2.5 min (18 atoms, 240 k-points) on 16 vCPUs (Intel Xeon), summing to 6.9 min.", "Our DFT code, r²SCAN relaxation (9 atoms, 192 k-points, spin-polarised, 6 steps): 61 s on 16 vCPUs (Intel Xeon).", "Our DFT code, r²SCAN single point with band energies, 2 runs (9 atoms, 480 k-points, spin-polarised): 28 s (bands at 9 k-points) and 59 s (bands at 193 k-points) on 16 vCPUs (Intel Xeon).", "Our DFT code, r²SCAN single point with density of states (9 atoms, 135 k-points, 1,080-point k-mesh for the density of states, spin-polarised): 17 s on 16 vCPUs (AMD EPYC).", "Our DFT code, r²SCAN+SOC single point with density of states (9 atoms, 135 k-points, 1,080-point k-mesh for the density of states): 2.2 min on 16 vCPUs (Intel Xeon).", "Our DFT code, r²SCAN+SOC single point with band energies, 2 runs (9 atoms, 135 k-points): 84 s (bands at 17 k-points) and 95 s (with a search for the band edges over many further k-points) on 16 vCPUs (Intel Xeon).", "Together these used 4.8 vCPU-hours."]}}